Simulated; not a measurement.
{"series": "A free film of a compound in the phase polar orthorhombic (Pca2₁) with (001) faces, 2 layers of cations thick, in a 1×2 cell, at its crystal's own lattice, with 1 × (O²⁻ added on the polarisation's positive face and O²⁻ taken off on its negative one) in the cell", "what_changes": "the compound", "about": "These values are gathered from the members' own records, and the series may have further members that aren't given here. A pair of members is compared in the methods that have both. The methods disagree on it if two put it in opposite orders, each by more than any stated margin, and it's otherwise too close to tell if one is within that margin. Signs are counted likewise. A percentage is null where the mean size is within the margin. Agreement between methods doesn't show that they're right.", "quantities": [{"quantity": "the film's energy over the compound's usual crystal, in meV per cation", "methods_and_checks": ["Single points, in VASP unless another code is named, on r²SCAN+rVV10 structures that the learned potential PET-MAD searched, at 0 K with static nuclei. One-shot HSE06 is HSE06's energy and levels on r²SCAN+rVV10's orbitals, without self-consistency. It hasn't been checked against measurements. A search with twice the effort, from another seed, found a lower form, by over 0.02 J/m², in 3 of 34 films with an ending or moved ions that keep their phase. The largest gain was 0.09 J/m², or 8% of their mean surface energy. The records give the forms so found, but a film with no such start may have missed as much."], "members": [{"member": "HfO2", "note": "It has left its phase, as it was cut.", "r²SCAN+rVV10": 1324.0, "r²SCAN": 1140.3, "PBEsol": 1056.5, "LDA": 1243.6, "one-shot HSE06": 1018.9, "HSE06": 1017.8}, {"member": "ZrO2", "note": "It has left its phase, as it was cut.", "r²SCAN+rVV10": 1193.6, "r²SCAN": 1021.2, "PBEsol": 943.9, "LDA": 1134.7, "one-shot HSE06": 917.5, "HSE06": 917.7}, {"member": "Hf0.5Zr0.5O2", "note": "It has left its phase, as it was cut.", "r²SCAN+rVV10": 1246.4, "r²SCAN": 1068.3, "PBEsol": 991.3, "LDA": 1180.0, "one-shot HSE06": 957.6, "HSE06": 956.3}], "agreement": {"margin": 3.0, "all methods": {"on_each_member's_sign": {"agree": 3, "disagree": 0}, "on_each_pair's_order": {"agree": 3, "disagree": 0}}, "r²SCAN against r²SCAN+rVV10": {"on_each_member's_sign": {"agree": 3, "disagree": 0}, "on_each_pair's_order": {"agree": 3, "disagree": 0}, "mean_difference": -178.0, "mean_absolute_difference_as_percent_of_the_mean_size": 14.2, "mean_absolute_difference_in_changes_between_members_as_percent_of_their_mean_size": 8.7}, "PBEsol against r²SCAN+rVV10": {"on_each_member's_sign": {"agree": 3, "disagree": 0}, "on_each_pair's_order": {"agree": 3, "disagree": 0}, "mean_difference": -257.0, "mean_absolute_difference_as_percent_of_the_mean_size": 20.5, "mean_absolute_difference_in_changes_between_members_as_percent_of_their_mean_size": 13.7}, "LDA against r²SCAN+rVV10": {"on_each_member's_sign": {"agree": 3, "disagree": 0}, "on_each_pair's_order": {"agree": 3, "disagree": 0}, "mean_difference": -68.6, "mean_absolute_difference_as_percent_of_the_mean_size": 5.5, "mean_absolute_difference_in_changes_between_members_as_percent_of_their_mean_size": 16.5}, "one-shot HSE06 against r²SCAN+rVV10": {"on_each_member's_sign": {"agree": 3, "disagree": 0}, "on_each_pair's_order": {"agree": 3, "disagree": 0}, "mean_difference": -290.0, "mean_absolute_difference_as_percent_of_the_mean_size": 23.1, "mean_absolute_difference_in_changes_between_members_as_percent_of_their_mean_size": 22.2}, "HSE06 against r²SCAN+rVV10": {"on_each_member's_sign": {"agree": 3, "disagree": 0}, "on_each_pair's_order": {"agree": 3, "disagree": 0}, "mean_difference": -291.0, "mean_absolute_difference_as_percent_of_the_mean_size": 23.2, "mean_absolute_difference_in_changes_between_members_as_percent_of_their_mean_size": 23.2}}}, {"quantity": "the film's gap, in eV", "methods_and_checks": ["Single points, in VASP unless another code is named, on r²SCAN+rVV10 structures that the learned potential PET-MAD searched, at 0 K with static nuclei. One-shot HSE06 is HSE06's energy and levels on r²SCAN+rVV10's orbitals, without self-consistency. The crystals' ionisation energies in HSE06, one-shot or self-consistent, against 9 from photoemission on oxides and GaN: 7% off on average (our mark is 10%), and 3 are too large in size; the changes between them are 71% off (mark 50%), and 24 of 27 go the right way. This missed our marks. A search with twice the effort, from another seed, found a lower form, by over 0.02 J/m², in 3 of 34 films with an ending or moved ions that keep their phase. The largest gain was 0.09 J/m², or 8% of their mean surface energy. The records give the forms so found, but a film with no such start may have missed as much. One-shot gaps are wider than self-consistent ones by 10% in TiO2, 32% in CeO2, and within 5% of them in our other compounds that had both."], "members": [{"member": "HfO2", "note": "It has left its phase, as it was cut.", "r²SCAN+rVV10": 4.55, "one-shot HSE06": 5.76, "HSE06": 5.64}, {"member": "ZrO2", "note": "It has left its phase, as it was cut.", "r²SCAN+rVV10": 4.25, "one-shot HSE06": 5.42, "HSE06": 5.32}, {"member": "Hf0.5Zr0.5O2", "note": "It has left its phase, as it was cut.", "r²SCAN+rVV10": 4.34, "one-shot HSE06": 5.53, "HSE06": 5.43}], "agreement": {"margin": 0.05, "all methods": {"on_each_member's_sign": {"agree": 3, "disagree": 0}, "on_each_pair's_order": {"agree": 3, "disagree": 0}}, "one-shot HSE06 against r²SCAN+rVV10": {"on_each_member's_sign": {"agree": 3, "disagree": 0}, "on_each_pair's_order": {"agree": 3, "disagree": 0}, "mean_difference": 1.19, "mean_absolute_difference_as_percent_of_the_mean_size": 27.2, "mean_absolute_difference_in_changes_between_members_as_percent_of_their_mean_size": 13.3}, "HSE06 against r²SCAN+rVV10": {"on_each_member's_sign": {"agree": 3, "disagree": 0}, "on_each_pair's_order": {"agree": 3, "disagree": 0}, "mean_difference": 1.08, "mean_absolute_difference_as_percent_of_the_mean_size": 24.7, "mean_absolute_difference_in_changes_between_members_as_percent_of_their_mean_size": 6.7}}}, {"quantity": "the vacuum's level beside the polarisation's negative face, over that beside its positive one, in eV", "methods_and_checks": ["Single points, in VASP unless another code is named, on r²SCAN+rVV10 structures that the learned potential PET-MAD searched, at 0 K with static nuclei. One-shot HSE06 is HSE06's energy and levels on r²SCAN+rVV10's orbitals, without self-consistency. It hasn't been checked against measurements. A search with twice the effort, from another seed, found a lower form, by over 0.02 J/m², in 3 of 34 films with an ending or moved ions that keep their phase. The largest gain was 0.09 J/m², or 8% of their mean surface energy. The records give the forms so found, but a film with no such start may have missed as much."], "members": [{"member": "HfO2", "note": "It has left its phase, as it was cut.", "r²SCAN+rVV10": 0.0, "r²SCAN": 0.0, "PBEsol": 0.0, "LDA": 0.0}, {"member": "ZrO2", "note": "It has left its phase, as it was cut.", "r²SCAN+rVV10": 0.0, "r²SCAN": 0.0, "PBEsol": 0.0, "LDA": 0.0}, {"member": "Hf0.5Zr0.5O2", "note": "It has left its phase, as it was cut.", "r²SCAN+rVV10": 0.0, "r²SCAN": 0.0, "PBEsol": 0.0, "LDA": 0.0}], "agreement": {"margin": 0.05, "all methods": {"on_each_member's_sign": {"agree": 0, "disagree": 0, "too_close_to_tell": 3}, "on_each_pair's_order": {"agree": 0, "disagree": 0, "too_close_to_tell": 3}}, "r²SCAN against r²SCAN+rVV10": {"on_each_member's_sign": {"agree": 0, "disagree": 0, "too_close_to_tell": 3}, "on_each_pair's_order": {"agree": 0, "disagree": 0, "too_close_to_tell": 3}, "mean_difference": 0.0, "mean_absolute_difference_as_percent_of_the_mean_size": null, "mean_absolute_difference_in_changes_between_members_as_percent_of_their_mean_size": null}, "PBEsol against r²SCAN+rVV10": {"on_each_member's_sign": {"agree": 0, "disagree": 0, "too_close_to_tell": 3}, "on_each_pair's_order": {"agree": 0, "disagree": 0, "too_close_to_tell": 3}, "mean_difference": 0.0, "mean_absolute_difference_as_percent_of_the_mean_size": null, "mean_absolute_difference_in_changes_between_members_as_percent_of_their_mean_size": null}, "LDA against r²SCAN+rVV10": {"on_each_member's_sign": {"agree": 0, "disagree": 0, "too_close_to_tell": 3}, "on_each_pair's_order": {"agree": 0, "disagree": 0, "too_close_to_tell": 3}, "mean_difference": 0.0, "mean_absolute_difference_as_percent_of_the_mean_size": null, "mean_absolute_difference_in_changes_between_members_as_percent_of_their_mean_size": null}}}]}